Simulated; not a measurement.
{"formula": "Y2Pt3CuSi4", "space_group": "P-4m2", "property": "surface energy and work function", "of": {"face": "(1 0 0)", "terminations": ["YPt2Si2, with YPtCuSi2 at 2.06 Å beneath it as cut", "YPtCuSi2, with YPt2Si2 at 2.06 Å beneath it as cut"]}, "method": {"name": "r²SCAN on a slab", "program": "dft", "known_error": "In our r²SCAN tests, work functions were 0.2 eV too low on average and up to 0.7 (37 faces of 16 crystals), and five elements' mean surface energies within 21% of measurement; compounds' are untested."}, "notes": ["The surface stress is rough: in our test on one face of a metal, it went from 0.8 to 1.9 N/m with the mesh and the thickness.", "The cut breaks 14.7 Y–Si (3.13 to 3.25 Å), 12.2 Y–Pt (3.18 to 3.20 Å), 7.3 Pt–Si (2.41 to 2.44 Å), 4.9 Pt–Cu (2.92 Å), 2.4 Cu–Si (2.44 Å) and 2.4 Y–Cu (3.20 Å) bonds per nm², for the two new faces together.", "The slab's two sides differ, so its energy and stress are their means, and any pair of numbers is in the order of the terminations.", "The slab is bare and stoichiometric. A learned potential (PET-OMat) chose its cut and starting positions, from which r²SCAN relaxed it, with its middle held. A reconstruction may have been missed, and no other thickness was tried.", "The values leave out spin–orbit coupling."], "values": {"mean_surface_energy_J_per_m2": 1.55, "work_function_eV": [4.34, 4.3], "mean_tensile_surface_stress_averaged_over_directions_N_per_m": 2.4, "outer_atoms_move_out_from_slab_middle_A": [{"Y": -0.16, "Pt": {"least": -0.27, "greatest": 0.05}, "Si": {"least": 0.02, "greatest": 0.21}}, {"Y": -0.17, "Pt": 0.04, "Cu": -0.28, "Si": {"least": -0.04, "greatest": 0.24}}]}, "structure": {"cell": {"a": 4.124, "c": 9.919}, "sites": [["Y", "2g", 0, 0.5, 0.2466], ["Pt", "1a", 0, 0, 0], ["Pt", "2g", 0, 0.5, 0.626], ["Cu", "1b", 0.5, 0.5, 0], ["Si", "1c", 0.5, 0.5, 0.5], ["Si", "1d", 0, 0, 0.5], ["Si", "2g", 0, 0.5, 0.868]], "relaxed_in": "r²SCAN", "starting_structure": "a calculated one from the Alexandria database", "slab": {"atoms": 30, "thickness_A": 12.4, "surface_cell": {"a": 4.12, "b": 9.92, "gamma": 90.0}}}, "ground_state": {"method": "r²SCAN", "program": "dft", "energy_above_hull_meV_per_atom": 0, "magnetic_order": "none"}, "run_times": {"this_property": ["The learned potential PET-OMat, first guess at the structure, which DFT may not use (10 atoms): 13 s on 4 vCPUs (AMD EPYC).", "The learned potential PET-OMat, screening and relaxations of candidate slabs, 3 runs (at most 112 atoms): from 27 s (1 face) to 5.3 min (13 faces) on 16 vCPUs (AMD EPYC), summing to 6.2 min.", "r²SCAN relaxation in a fixed cell, 3 runs (cell with vacuum): from 23 s (20 atoms, 81 k-points, 5 steps) to 2.3 min (50 atoms, 28 k-points, 7 steps) on 16 vCPUs, summing to 3.2 min.", "r²SCAN single point, 6 runs: from 17 s (10 atoms, 1,344 k-points) to 3.7 min (50 atoms, 50 k-points, cell with vacuum) on 16 vCPUs, summing to 6.3 min.", "Together these used 4.2 vCPU-hours.", "These runs were for 3 cuts of its faces together."]}}